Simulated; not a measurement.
{"formula": "TlAgSe2", "space_group": "P6_3/mcm", "property": "the band gap in LAK, TASK, mTASK or HLE17, semilocal stand-ins for a hybrid", "method": {"name": "a meta-GGA made for gaps, starting from the crystal as relaxed in r²SCAN+rVV10", "program": "VASP 6.6.1", "settings": {"functional": "mTASK"}, "run_in": "mTASK", "in_general": "Each meta-GGA is self-consistent on the ground state's structure and magnetic order, without spin–orbit coupling. Against measured gaps, our mean signed errors for s–p semiconductors and for insulators over 4.5 eV were: TASK +0.1 and −0.5 eV, mTASK +0.4 and +0.5, LAK −0.2 and −2.4, HLE17 −0.3 and −1.7, and r²SCAN −0.6 and −2.5. All were low for oxides with empty d shells, and TASK averaged −0.7 in oxides and fluorides. VASP gives the levels, and our own scripts find the band edges. Any check in GPAW calls Libxc through a wrapper of our own for LAK and HLE17, and makes some of its PAW files afresh."}, "caution": "Some of these results are doubtful; see the notes after them.", "structure": {"cell": {"a": 10.158, "c": 7.409}, "sites": [["Tl", "2a", 0, 0, 0.25], ["Tl", "4c", "1/3", "2/3", 0.25], ["Ag", "6g", 0.2939, 0, 0.25], ["Se", "12i", 0.2034, 0.4068, 0]], "relaxed_in": "r²SCAN+rVV10", "starting_structure": "a measured one from the Crystallography Open Database"}, "values": {"band_gap_in_mTASK_in_eV": 0, "excess_of_the_least_direct_gap_over_the_band_gap_in_mTASK_in_eV": null}, "notes_on_the_results": {"notes": ["Band gap in mTASK, by VASP, on the structure that r²SCAN+rVV10 gave: none, as the valence and conduction bands overlap, by at least 0.14 eV. It was run without spin, as the ground state has no moments, so a gap that needs moments, as a Mott insulator's does, would be missed.", "Band gap in r²SCAN+rVV10 itself, by our DFT code in the ground state: none, as the valence and conduction bands overlap, by at least 0.09 eV."], "on_the_method": {"caveats": ["This structure dates from 1965 and is probably wrong: it has flat rings of six Se, and most of its Tl has no bond to Se."]}}, "run_times": {"this_calculation": ["VASP, mTASK ground state and band-edge search (24 atoms, 45 k-points): 34 min on 16 vCPUs (AMD EPYC)."]}}